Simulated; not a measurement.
{"formula": "BaCaMnF7", "space_group": "P2_1/c", "property": "electric field gradients and quadrupole couplings", "method": {"name": "r²SCAN+U (U = 1.7 eV on Mn)", "program": "dft", "known_error": "In our tests on 74 crystals, none a known magnet or with a U, 83 quadrupole couplings lay typically 10% from the measured ones, but small ones can be far off, and in four salts with nearly degenerate d orbitals Fe's Mössbauer splittings were mostly 1.6 to 3 times too large."}, "notes": ["The gradients are for atoms at rest. Vzz is the tensor's principal value of largest size. A coupling is the size of eQVzz/h, for the isotope's tabulated quadrupole moment Q (Stone, IAEA, INDC(NDS)-0833, 2021). A site's number counts its element's sites in the structure's order.", "The gradients are those of the magnetic state, whose order, uneven filling of the orbitals or slight distortion can give a site a gradient or an asymmetry that the structure's symmetry forbids. Where it makes a site's atoms differ, the largest is given. An NQR line leaves out the hyperfine field of that order, which would split it.", "The remaining notes are on the crystal's structure and ground state.", "In our tests on five chlorides and bromides, the gap in r²SCAN with a U was up to 1.5 eV too narrow. We have tested no fluoride, whose gap may be several eV too narrow.", "r²SCAN+U can choose the wrong magnetic order, or give one to a crystal that really has none."], "caution": "The crystal's structure or ground state is in some doubt; see the notes after the results.", "values": {"sites": {"Ba": {"Vzz_1e21_V_per_m2": 7.74, "asymmetry": 0.56, "isotope": "137Ba", "quadrupole_coupling_size_MHz": 44.2, "highest_NQR_line_MHz": 23.2}, "Ca": {"Vzz_1e21_V_per_m2": 2.59, "asymmetry": 0.41, "isotope": "43Ca", "quadrupole_coupling_size_MHz": 2.56, "highest_NQR_line_MHz": 0.539}, "Mn": {"Vzz_1e21_V_per_m2": -6.73, "asymmetry": 0.47, "Vzz_axis": "at 86° to its shortest bond (to F)", "isotope": "55Mn", "quadrupole_coupling_size_MHz": 53.7, "highest_NQR_line_MHz": 15.5}, "F1": {"Vzz_1e21_V_per_m2": 4.07, "asymmetry": 0.27}, "F2": {"Vzz_1e21_V_per_m2": -1.82, "asymmetry": 0.49}, "F3": {"Vzz_1e21_V_per_m2": 8.66, "asymmetry": 0.18}, "F4": {"Vzz_1e21_V_per_m2": 9.09, "asymmetry": 0.02}, "F5": {"Vzz_1e21_V_per_m2": 3.08, "asymmetry": 0.28}, "F6": {"Vzz_1e21_V_per_m2": 10.3, "asymmetry": 0.12}, "F7": {"Vzz_1e21_V_per_m2": 7.74, "asymmetry": 0.11}}}, "structure": {"cell": {"a": 5.66, "b": 10.849, "c": 9.324, "beta": 94.13}, "sites": [["Ba", "4e", 0.2207, 0.1582, 0.4744], ["Ca", "4e", 0.226, 0.5726, 0.3685], ["Mn", "4e", 0.2997, 0.654, 0.7082], ["F", "4e", 0.0106, 0.7505, 0.7831], ["F", "4e", 0.1154, 0.5173, 0.1465], ["F", "4e", 0.1419, -0.0198, 0.1149], ["F", "4e", 0.2215, 0.7395, 0.54], ["F", "4e", 0.4106, 0.1066, 0.9129], ["F", "4e", 0.3936, 0.5586, 0.8633], ["F", "4e", 0.4906, 0.713, 0.283]], "relaxed_in": "r²SCAN+U (U = 1.7 eV on Mn)", "starting_structure": "a calculated one from the Materials Project"}, "ground_state": {"method": "r²SCAN+U", "program": "dft", "energy_above_hull_meV_per_atom": 35, "magnetic_order": "antiferromagnetic", "kind_of_order_is_decided_in_this_method": false}, "notes_on_the_results": {"notes": ["By Löwdin's projections, Mn's d orbitals hold 4.88 electrons, and dxy + dx²−y² − (dxz + dyz)/2 − dz² is −0.52, with z along the axis of Vzz. These counts move charge from anions to cations, so they compare only between sites with like neighbours, and to about 0.03 electron. A positive imbalance makes Vzz more positive, but uneven p orbitals, which aren't counted, often outweigh it.", "The remaining notes are on the crystal's structure and ground state.", "The crystal's relaxation moved far from the starting structure.", "The magnetic order is undecided, since the lowest states are too close to rank with confidence.", "The gap depends on the order: in r²SCAN+U and on the same k-points, another state, with a net moment of 2.0 μB per formula unit, has a gap that is 0.07 eV narrower.", "The electrons with a U may settle in several states, and this is the lowest that a search found in this cell."]}, "run_times": {"this_property": ["r²SCAN+U single point with electric field gradients (40 atoms, 72 k-points, spin-polarised): 2.3 min on 16 vCPUs (AMD EPYC).", "r²SCAN+U single point (40 atoms, 72 k-points, spin-polarised): 3.4 min on 16 vCPUs (AMD EPYC).", "Together these used 91 vCPU-minutes."]}}